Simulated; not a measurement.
{"formula": "Pu2ICl3", "space_group": "C2/m", "property": "magnetic ground state among collinear orders", "method": {"name": "r²SCAN+rVV10", "program": "dft", "known_error": "On compounds of Ce, Yb and the actinides in our tests, it told rightly whether a magnet has a net moment or is an antiferromagnet in 29 of 41, and gave moments to 30 of 43 that have no magnetic order. Its competing phases and elements may have used any of our builds. Put on one zero, their energies agreed within 0.13 meV per atom in nine of ten, but about one magnetic run in fifty ended in another state."}, "notes": ["The moments are spins alone, and a site's is that within a sphere whose radius is about 0.4 of its atom's shortest bond.", "A label such as Pu1 counts that element's sites, in the structure's order.", "The values with spin–orbit coupling rest on a further run, with no atom moved and the spins started along c. All the others leave it out. A small change in an actinide's spin doesn't show that the coupling matters little.", "The polarisation is averaged over about 0.1 eV.", "A partly filled 5f shell has several states in r²SCAN, and a calculation can end in one that is up to 0.1 eV per atom above the lowest, with another gap and another ranking of the magnetic orders. In our tests, r²SCAN's volumes for metals with moments on plutonium ran from 6% too small to 10% too large. In our tests, r²SCAN put plutonium's dihalides, Pu₂Cl₅ and Pu₂Br₅ 50 to 150 meV per atom below mixtures of the metal and the trihalide. That is doubtful, since a study of the phase diagram of Pu and PuCl₃ found no lower chloride (Los Alamos report LADC-5728).", "The moments on plutonium are the spins alone, without the orbital moment, which opposes the spin and is usually as large or larger. The real moments on plutonium, and their order, may be quite different, and in many such metals they vanish. With five 5f electrons plutonium's real moment is about 1 μB at most, and with six it is zero, so a larger spin here doesn't mean a larger real moment.", "Without a U, r²SCAN+rVV10 can turn an insulating oxide or halide with moments into a metal.", "r²SCAN+rVV10 can give a metal moments that are too large, or that the real one lacks, and can choose the wrong order."], "caution": "Some of these results are doubtful; see the notes after them.", "structure": {"cell": {"a": 17.578, "b": 4.28, "c": 13.043, "beta": 124.69}, "sites": [["Pu", "4i", 0.1181, 0, 0.4287], ["Pu", "4i", 0.3697, 0, 0.1232], ["I", "4i", 0.0995, 0, 0.6749], ["Cl", "4i", 0.181, 0, 0.0469], ["Cl", "4i", 0.2719, 0, 0.4095], ["Cl", "4i", 0.4377, 0, 0.7502]], "relaxed_in": "r²SCAN+rVV10", "starting_structure": "a calculated one from the Alexandria database"}, "values": {"magnetic_order": "ferromagnetic", "kind_of_order_is_decided_in_this_method": true, "net_moment_μB_per_formula_unit": 12.0, "magnetisation_T": 0.69, "site_moments_μB": {"Pu1": 5.37, "Pu2": 5.34}, "spin_polarisation_at_fermi_level_percent": 100, "whole_band_gap_of_the_insulating_spin_eV": 4.73, "with_spin_orbit": {"sizes_of_spin_moments_μB": {"Pu": 5.16}, "net_spin_moment_μB_per_formula_unit": 11.72}, "without_it_on_the_same_k_points": {"sizes_of_spin_moments_μB": {"Pu": 5.35}, "net_spin_moment_μB_per_formula_unit": 12.0}, "list_of_orders": [{"order": "parallel spins", "energy_meV_per_magnetic_atom": 0}, {"order": "spins opposed in none of the Pu2–Pu2 pairs at 4.15 Å, all of the Pu1–Pu1 pairs at 4.44 Å, none at 5.43 Å and none of the Pu1–Pu2 pairs at 6.11 Å", "energy_meV_per_magnetic_atom": 6.3}, {"order": "spins opposed in all of the Pu2–Pu2 pairs at 4.15 Å, none of the Pu1–Pu1 pairs at 4.44 Å, none at 5.43 Å and none of the Pu1–Pu2 pairs at 6.11 Å", "energy_meV_per_magnetic_atom": 7.5}]}, "ground_state": {"method": "r²SCAN+rVV10", "program": "dft", "energy_above_hull_meV_per_atom": 99}, "notes_on_the_results": {"notes": ["By their coarse meshes of k-points, the list's energies can be several meV off.", "Started from a learned potential's guess instead, DFT relaxes the crystal into another form, with space group C2/m and 30.00 Å³ per atom, which is 5 meV per atom lower. That form is ferromagnetic, with moments of up to 5.18 μB within atomic spheres.", "This is the lowest state found from 24 collinear starts. The list's distances and energies, per Pu, are from rougher runs with fewer k-points, on the structure relaxed from parallel spins. With the full k-points, and relaxed only where that promised a gain, the best other state lies 6.2 meV per Pu higher. The list leaves out further states, from +11.5 up.", "It is a half-metal, with its gap in the minority spin. DFT can miss strong correlation in the 5f bands of plutonium, so the real states at the Fermi level may be quite different.", "Spin–orbit coupling takes the ground state's density of states at the Fermi level from 0.21 to 0.45 per eV per atom."]}}